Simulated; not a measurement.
{"formula": "BaCu4Sb2", "space_group": "R-3m", "property": "electric field gradients and quadrupole couplings", "method": {"name": "r²SCAN", "program": "dft", "known_error": "In our tests on 74 crystals, 83 quadrupole couplings of various elements lay typically 10% from the measured ones, and within 25% four times in five, though small ones can be far off."}, "notes": ["The gradients are for atoms at rest. Vzz is the tensor's principal value of largest size. A coupling is the size of eQVzz/h, for the isotope's tabulated quadrupole moment Q (Stone, IAEA, INDC(NDS)-0833, 2021). A site's number counts its element's sites in the structure's order.", "Spin–orbit coupling is left out, which can move the gradients at and beside Sb. In our tests it moved some heavy elements' by next to nothing, and Bi's in Bi₂Se₃ by over half."], "caution": "Some of these results are doubtful; see the notes after them.", "structure": {"cell": {"a": 4.368, "c": 26.094}, "sites": [["Ba", "3a", 0, 0, 0], ["Cu", "6c", 0, 0, 0.1414], ["Cu", "6c", 0, 0, 0.45], ["Sb", "6c", 0, 0, 0.2424]], "relaxed_in": "r²SCAN", "starting_structure": "a calculated one from the Alexandria database"}, "values": {"sites": {"Ba": {"Vzz_1e21_V_per_m2": -5.76, "asymmetry": 0.0, "isotope": "137Ba", "quadrupole_coupling_size_MHz": 32.9, "highest_NQR_line_MHz": 16.4}, "Cu1": {"Vzz_1e21_V_per_m2": 0.45, "asymmetry": 0.0, "Vzz_axis": "along c (towards a neighbouring Sb)", "isotope": "63Cu", "quadrupole_coupling_size_MHz": 2.39, "highest_NQR_line_MHz": 1.2}, "Cu2": {"Vzz_1e21_V_per_m2": 2.71, "asymmetry": 0.0, "Vzz_axis": "along c (towards a neighbouring Cu)", "isotope": "63Cu", "quadrupole_coupling_size_MHz": 14.4, "highest_NQR_line_MHz": 7.2}, "Sb": {"Vzz_1e21_V_per_m2": -1.68, "asymmetry": 0.0, "isotope": "121Sb", "quadrupole_coupling_size_MHz": 22.1, "highest_NQR_line_MHz": 6.62}}}, "ground_state": {"method": "r²SCAN", "program": "dft", "energy_above_hull_meV_per_atom": 88, "magnetic_order": "none"}, "notes_on_the_results": {"notes": ["At Cu1, a coarser mesh of k-points changes the gradient by 7%.", "By Löwdin's projections, Cu1's d orbitals hold 9.81 electrons, and dxy + dx²−y² − (dxz + dyz)/2 − dz² is +0.01, with z along the axis of Vzz; Cu2's d orbitals hold 9.80 electrons, and dxy + dx²−y² − (dxz + dyz)/2 − dz² is −0.04, with z along the axis of Vzz. These counts move charge from anions to cations, so they compare only between sites with like neighbours, and to about 0.03 electron. A positive imbalance makes Vzz more positive, but uneven p orbitals, which aren't counted, often outweigh it.", "At Ba and Sb, a coarser mesh of k-points may change the gradient by up to a quarter, or by 0.04 × 10²¹ V/m² where it is small."]}, "run_times": {"this_property": ["r²SCAN single point with electric field gradients (7 atoms, 3,200 k-points): 18 s on 16 vCPUs (Intel Xeon).", "r²SCAN single point with electric field gradients (7 atoms, 1,350 k-points): 38 s on 4 vCPUs (Intel Xeon).", "r²SCAN single point (7 atoms, 722 k-points): 29 s on 4 vCPUs (Intel Xeon).", "Together these used 9.3 vCPU-minutes."]}}